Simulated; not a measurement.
{"series": "Loss of L from SnH2L as a neutral molecule, in the gas", "what_changes": "the ligand L", "about": "These values are gathered from the members' own records, and the series may have further members that aren't given here. A pair of members is compared in the methods that have both. The methods disagree on it if two put it in opposite orders, each by more than any stated margin, and it's otherwise too close to tell if one is within that margin. Signs are counted likewise. A percentage is null where the mean size is within the margin. Agreement between methods doesn't show that they're right.", "quantities": [{"quantity": "the reaction's enthalpy at 298 K, in kJ/mol", "methods_and_checks": ["Single points, in Gaussian bases, on PBE0-D3(BJ) structures, with shared vibrational and spin–orbit terms. CCSD(T) is in a triple-zeta basis, with MP2's correction to quadruple zeta. A member may never have been made. The check that follows covers only the members that are marked as within it. On 25 measured binding enthalpies of neutral ligands (mostly CO on transition metals, and amines and ethers on group 13), ωB97M-V is off by a mean of 13 kJ/mol (12%), and misses the marks that were set beforehand."], "members": [{"member": "SnH2(C2H4) (L = C2H4, ethylene)", "ωB97M-V": 51.0, "PBE0-D3(BJ)": 65.1, "r²SCAN-D4": 70.6, "ωB97M(2)": 54.0, "CCSD(T)": 50.4}, {"member": "SnH2(CO) (L = CO, carbonyl)", "ωB97M-V": 38.5, "PBE0-D3(BJ)": 56.9, "r²SCAN-D4": 66.1, "ωB97M(2)": 42.2, "CCSD(T)": 36.9}, {"member": "SnH2(PH3) (L = PH3, phosphine)", "ωB97M-V": 58.8, "PBE0-D3(BJ)": 73.6, "r²SCAN-D4": 75.3, "ωB97M(2)": 62.8, "CCSD(T)": 58.5}, {"member": "SnH2(PMe3) (L = PMe3, trimethylphosphine)", "ωB97M-V": 110.7, "PBE0-D3(BJ)": 128.0, "r²SCAN-D4": 130.0, "ωB97M(2)": 115.7, "CCSD(T)": 111.0}, {"member": "SnH2(AsH3) (L = AsH3, arsine)", "ωB97M-V": 48.2, "PBE0-D3(BJ)": 60.7, "r²SCAN-D4": 60.0, "ωB97M(2)": 52.9, "CCSD(T)": 47.8}, {"member": "SnH2(NH3) (L = NH3, ammine)", "ωB97M-V": 81.6, "PBE0-D3(BJ)": 86.3, "r²SCAN-D4": 90.6, "ωB97M(2)": 83.2, "CCSD(T)": 78.5}, {"member": "SnH2(NH2Me) (L = NH2Me, methylamine)", "ωB97M-V": 95.2, "PBE0-D3(BJ)": 99.6, "r²SCAN-D4": 104.5, "ωB97M(2)": 98.1, "CCSD(T)": 94.3}, {"member": "SnH2(NHMe2) (L = NHMe2, dimethylamine)", "ωB97M-V": 103.2, "PBE0-D3(BJ)": 106.4, "r²SCAN-D4": 111.5, "ωB97M(2)": 107.4, "CCSD(T)": 104.6}, {"member": "SnH2(NMe3) (L = NMe3, trimethylamine)", "ωB97M-V": 102.2, "PBE0-D3(BJ)": 102.9, "r²SCAN-D4": 108.0, "ωB97M(2)": 107.2, "CCSD(T)": 105.7}, {"member": "SnH2(py) (L = py, pyridine)", "ωB97M-V": 91.2, "PBE0-D3(BJ)": 95.5, "r²SCAN-D4": 100.2, "ωB97M(2)": 95.7, "CCSD(T)": 91.8}, {"member": "SnH2(NCMe) (L = NCMe, acetonitrile)", "ωB97M-V": 56.2, "PBE0-D3(BJ)": 61.9, "r²SCAN-D4": 67.4, "ωB97M(2)": 58.6, "CCSD(T)": 53.9}, {"member": "SnH2(OH2) (L = OH2, aqua)", "ωB97M-V": 49.8, "PBE0-D3(BJ)": 50.7, "r²SCAN-D4": 56.8, "ωB97M(2)": 49.1, "CCSD(T)": 45.0}, {"member": "SnH2(OMe2) (L = OMe2, dimethyl ether)", "ωB97M-V": 64.6, "PBE0-D3(BJ)": 62.2, "r²SCAN-D4": 68.2, "ωB97M(2)": 66.5, "CCSD(T)": 64.2}, {"member": "SnH2(thf) (L = thf, tetrahydrofuran)", "ωB97M-V": 70.6, "PBE0-D3(BJ)": 68.4, "r²SCAN-D4": 74.5, "ωB97M(2)": 72.9, "CCSD(T)": 70.5}], "agreement": {"margin": 4.0, "all methods": {"on_each_member's_sign": {"agree": 14, "disagree": 0}, "on_each_pair's_order": {"agree": 72, "disagree": 4, "too_close_to_tell": 15}}, "PBE0-D3(BJ) against ωB97M-V": {"on_each_member's_sign": {"agree": 14, "disagree": 0}, "on_each_pair's_order": {"agree": 74, "disagree": 3, "too_close_to_tell": 14}, "mean_difference": 6.89, "mean_absolute_difference_as_percent_of_the_mean_size": 10.3, "mean_absolute_difference_in_changes_between_members_as_percent_of_their_mean_size": 29.3}, "r²SCAN-D4 against ωB97M-V": {"on_each_member's_sign": {"agree": 14, "disagree": 0}, "on_each_pair's_order": {"agree": 74, "disagree": 3, "too_close_to_tell": 14}, "mean_difference": 11.6, "mean_absolute_difference_as_percent_of_the_mean_size": 15.8, "mean_absolute_difference_in_changes_between_members_as_percent_of_their_mean_size": 27.1}, "ωB97M(2) against ωB97M-V": {"on_each_member's_sign": {"agree": 14, "disagree": 0}, "on_each_pair's_order": {"agree": 84, "disagree": 0, "too_close_to_tell": 7}, "mean_difference": 3.18, "mean_absolute_difference_as_percent_of_the_mean_size": 4.5, "mean_absolute_difference_in_changes_between_members_as_percent_of_their_mean_size": 6.4}, "CCSD(T) against ωB97M-V": {"on_each_member's_sign": {"agree": 14, "disagree": 0}, "on_each_pair's_order": {"agree": 84, "disagree": 0, "too_close_to_tell": 7}, "mean_difference": -0.621, "mean_absolute_difference_as_percent_of_the_mean_size": 2.0, "mean_absolute_difference_in_changes_between_members_as_percent_of_their_mean_size": 7.8}}}, {"quantity": "the length of the bond that breaks, in Å", "methods_and_checks": ["Relaxed in PBE0-D3(BJ), in the DFT code. On 33 measured gas-phase bond lengths, PBE0-D3(BJ) is off by a mean of 0.009 Å (0.5%), and passes the marks that were set beforehand."], "members": [{"member": "SnH2(CO) (L = CO, carbonyl)", "PBE0-D3(BJ)": 2.317}, {"member": "SnH2(PH3) (L = PH3, phosphine)", "PBE0-D3(BJ)": 2.672}, {"member": "SnH2(PMe3) (L = PMe3, trimethylphosphine)", "PBE0-D3(BJ)": 2.616}, {"member": "SnH2(AsH3) (L = AsH3, arsine)", "PBE0-D3(BJ)": 2.784}, {"member": "SnH2(NH3) (L = NH3, ammine)", "PBE0-D3(BJ)": 2.39}, {"member": "SnH2(NH2Me) (L = NH2Me, methylamine)", "PBE0-D3(BJ)": 2.365}, {"member": "SnH2(NHMe2) (L = NHMe2, dimethylamine)", "PBE0-D3(BJ)": 2.358}, {"member": "SnH2(NMe3) (L = NMe3, trimethylamine)", "PBE0-D3(BJ)": 2.379}, {"member": "SnH2(py) (L = py, pyridine)", "PBE0-D3(BJ)": 2.349}, {"member": "SnH2(NCMe) (L = NCMe, acetonitrile)", "PBE0-D3(BJ)": 2.346}, {"member": "SnH2(OH2) (L = OH2, aqua)", "PBE0-D3(BJ)": 2.455}, {"member": "SnH2(OMe2) (L = OMe2, dimethyl ether)", "PBE0-D3(BJ)": 2.372}, {"member": "SnH2(thf) (L = thf, tetrahydrofuran)", "PBE0-D3(BJ)": 2.344}]}]}